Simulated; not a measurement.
{"formula": "Y2CoGa2", "space_group": "C2/m", "property": "relaxed structure and formation energy", "method": {"name": "r²SCAN", "program": "dft", "known_error": "On magnetic metals in our tests, it missed measured formation enthalpies by 0.08 eV per atom and volumes by 2% on average. Its competing phases and elements may have used any of our builds. Put on one zero, their energies agreed within 0.13 meV per atom in nine of ten, but about one magnetic run in fifty ended in another state."}, "notes": ["A learned potential took the relaxation's first steps, and DFT finished it. No distortion of lower symmetry was looked for, except any that an order of spins or orbitals brings, so the crystal may be unstable against one.", "The hull is built from a list of measured and predicted phases of these elements, in the same method. Most of those were relaxed by a learned potential and then loosely by DFT, which in a few left the potential's cell as it was.", "In our tests the cohesive energies of 22 transition metals missed by 0.4 eV per atom on average, and a compound carries its elements' errors in proportion.", "The states at the Fermi level are averaged over about 0.1 eV.", "A label such as Y1 counts that element's sites, in the structure's order.", "The formation energy is relative to hcp Y (ferromagnetic in r²SCAN, unlike the real metal; the moments lower that metal by about 40 meV per Y atom), ferromagnetic fcc Co (lower in r²SCAN than its usual form) and α-Ga.", "Our list of phases has no other structure of this formula, so none was compared.", "r²SCAN puts the magnetic metals Cr, Fe and Co too low in energy beside many of their compounds, so one that has been made can seem unstable, most of all where that element is among its competing phases. In our tests, the formation energies of CoSb, Co₂P, Zr₂Co, HfCo₂, FeGe, FeSi and Cr₃Si lay about 0.1 to 0.2 eV per atom above measured ones, but those of Pt's alloys with Cr or Fe (CrPt₃, FePt, FePt₃ and Fe₃Pt) lay about as far below.", "A non-collinear magnetic order, of which none was calculated, may be lower.", "r²SCAN can give a metal moments that are too large, or that the real one lacks, and can choose the wrong order."], "caution": "Some of these results are doubtful; see the notes after them.", "values": {"formation_energy_eV_per_atom": -0.558, "energy_above_hull_meV_per_atom": 53, "cohesive_energy_eV_per_atom": 4.29, "band_gap_eV": 0.0, "states_at_fermi_level_per_eV_per_atom": 0.59, "unenhanced_sommerfeld_coefficient_mJ_per_K2_per_mol_of_atoms": 1.39, "density_g_per_cm3": 6.05, "volume_Å3_per_atom": 20.64, "magnetic_order": "antiferromagnetic", "kind_of_order_is_decided_in_this_method": true, "net_moment_μB_per_formula_unit": 0.0, "dimensions_of_bonding": 3, "is_polar": false, "nearest_neighbours_Å": {"Co–Ga": 2.43, "Y–Ga": 2.97}, "neighbours": {"Y1": "7 Ga at 2.99 to 3.25 Å, 4 Co (2 at 2.99, 1 at 3.05 and 1 at 3.26 Å) and 4 Y (1 at 3.60, 1 at 3.63 and 2 at 3.74 Å)", "Y2": "6 Ga at 2.97 to 3.14 Å, 2 Co at 3.28 Å and 6 Y at 3.56 to 3.79 Å", "Co": "4 Ga (2 at 2.43, 1 at 2.50 and 1 at 2.56 Å) and 6 Y at 2.99 to 3.28 Å", "Ga1": "3 Co (2 at 2.43 and 1 at 2.50 Å), 1 Ga at 2.86 Å and 6 Y at 2.97 to 3.25 Å", "Ga2": "1 Co at 2.56 Å, 1 Ga at 2.63 Å (Co–Ga–Ga 117°) and 7 Y at 2.99 to 3.14 Å"}, "shortest_distances_of_other_pairs_Å": {"Co–Co": 3.33}, "lowest_mixture_of_other_formulas": [{"formula": "YGa", "space_group": "Cmcm", "share_of_atoms": 0.8, "formation_energy_eV_per_atom": -0.764, "structure_is_from": "the Materials Project"}, {"formula": "Co", "share_of_atoms": 0.2}], "energy_above_that_mixture_meV_per_atom": 53}, "structure": {"cell": {"a": 10.647, "b": 4.258, "c": 10.394, "beta": 118.83}, "sites": [["Y", "4i", 0.0114, 0, 0.3329], ["Y", "4i", 0.1896, 0, 0.1109], ["Co", "4i", 0.2776, 0, 0.6342], ["Ga", "4i", 0.3474, 0, 0.437], ["Ga", "4i", 0.4893, 0, 0.1211]], "relaxed_in": "r²SCAN", "before_relaxation": {"source": "a calculated one from the Alexandria database", "space_group": "C2/m", "cell": {"a": 10.791, "b": 4.165, "c": 10.358, "beta": 117.91}, "sites": [["Y", "4i", 0.0073, 0, 0.3331], ["Y", "4i", 0.1901, 0, 0.117], ["Co", "4i", 0.2779, 0, 0.6391], ["Ga", "4i", 0.3451, 0, 0.4387], ["Ga", "4i", 0.4868, 0, 0.1209]]}}, "notes_on_the_results": {"notes": ["The relaxed crystal is itself among the listed phases, one from Alexandria.", "In its magnetic order, a distortion shifts atoms by up to 0.04 Å, which is averaged out in the structure that is given."]}, "run_times": {"relaxation_and_ground_state": ["The learned potential PET-OMat, first guess at the structure, which DFT may not use (10 atoms): 14 s on 4 vCPUs (AMD EPYC).", "r²SCAN single point, 2 runs (10 atoms): 17 s (64 k-points, spin-polarised) and 29 s (192 k-points, light settings) on 4 vCPUs.", "r²SCAN single point, 20 runs (spin-polarised): from 12 s (10 atoms, 192 k-points, light settings) to 1.9 min (40 atoms, 49 k-points, light settings) on 16 vCPUs, summing to 13 min.", "r²SCAN relaxation, 2 runs (spin-polarised): 32 s (10 atoms, 240 k-points, 7 steps) and 79 s (20 atoms, 112 k-points, 5 steps) on 16 vCPUs (AMD EPYC).", "r²SCAN single point with band energies (20 atoms, 240 k-points, bands at 322 k-points, spin-polarised): 2.9 min on 16 vCPUs (Intel Xeon).", "Together these used 4.8 vCPU-hours."]}}